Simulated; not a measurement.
{"formula": "ScMg2Pt", "space_group": "F-43m", "property": "Bader charges", "method": {"name": "r²SCAN, with Bader's analysis of the density", "program": "our DFT code", "known_error": "In our tests on over 100 crystals, our DFT code's and VASP's mean charges of an element differed by 0.01 e in the median, and by about 0.3 e at most, in perchlorates, where our DFT code's match a calculation with all the electrons."}, "notes": ["Sites are numbered by element in the order of the structure's list, and are given only where an element's atoms differ by 0.05 e or more.", "A Bader charge is not an oxidation state: in a salt it's usually smaller, and in an alloy it also counts how the atoms share the space.", "Our own script averages the atoms' charges, and gives any maximum of the density on a bond between two like atoms of a non-metal or metalloid to those atoms.", "Electrons between the atoms, as in an electride, count as an atom's unless the density has a maximum there.", "The values leave out spin–orbit coupling."], "values": {"mean_charges_e": {"Sc": 1.44, "Mg": 1.4, "Pt": -4.25}, "charges_of_unlike_sites_e": {"Mg1": 1.53, "Mg2": 1.28}, "mean_basin_volumes_Å3": {"Sc": 12.1, "Mg": 7.1, "Pt": 46.5}}, "structure": {"cell": {"a": 6.625}, "sites": [["Sc", "4a", 0, 0, 0], ["Mg", "4b", 0.5, 0.5, 0.5], ["Mg", "4c", 0.25, 0.25, 0.25], ["Pt", "4d", 0.75, 0.75, 0.75]], "relaxed_in": "r²SCAN", "starting_structure": "a calculated one from the Open Quantum Materials Database"}, "ground_state": {"method": "r²SCAN", "program": "our DFT code", "energy_above_hull_meV_per_atom": 75, "magnetic_order": "none"}, "notes_on_the_results": {"notes": ["The remaining notes are on the crystal's structure and ground state.", "Another structure of this formula, one from Alexandria in space group Cmcm, lies 56 meV per atom below the crystal."]}, "run_times": {"this_property": ["Our DFT code, r²SCAN single point with Bader charges (4 atoms, 14×14×14 k-mesh): 10 s on 4 vCPUs (Intel Xeon)."]}}